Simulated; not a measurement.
{"formula": "FeNiAl2", "space_group": "P4/mmm", "property": "surface energy and work function", "of": {"face": "(0 0 1)", "terminations": ["FeNi, with 2 Al at 1.45 Å beneath it as cut", "2 Al, with FeNi at 1.45 Å beneath it as cut"]}, "method": {"name": "r²SCAN on a slab", "program": "dft", "known_error": "In our r²SCAN tests on four faces of Fe and Ni, work functions were 0.25 to 1.0 eV too low, and Fe's mean surface energy matched measurement; other magnets' are untested."}, "notes": ["The slab was started in the crystal's magnetic order, and no other was tried at the face.", "The surface stress is rough: in our test on one face of a metal, it went from 0.8 to 1.9 N/m with the mesh and the thickness.", "The moments are sizes, for each element's outermost atoms, however deep those lie. Each is within a sphere whose radius is about 0.4 of its atom's shortest bond, so a change in that bond at the face changes the value by that alone.", "The slab's two sides differ, so its energy and stress are their means, and any pair of numbers is in the order of the terminations.", "The slab is bare and stoichiometric. A learned potential (PET-OMat) chose its cut and starting positions, from which r²SCAN relaxed it, with its middle held. A reconstruction may have been missed, and no other thickness was tried.", "The remaining notes are on the crystal's structure and ground state.", "r²SCAN puts the magnetic metals Cr, Fe and Co too low in energy beside many of their compounds, so one that has been made can seem unstable, most of all where that element is among its competing phases.", "r²SCAN can give a metal moments that are too large, or that the real one lacks, and can choose the wrong order."], "structure": {"cell": {"a": 4.057, "c": 2.89}, "sites": [["Fe", "1a", 0, 0, 0], ["Ni", "1c", 0.5, 0.5, 0], ["Al", "2e", 0, 0.5, 0.5]], "relaxed_in": "r²SCAN", "starting_structure": "a calculated one from the Open Quantum Materials Database", "slab": {"atoms": 32, "thickness_A": 11.6, "surface_cell": {"a": 5.74, "b": 5.74, "gamma": 90.0}}}, "values": {"mean_surface_energy_J_per_m2": 2.53, "work_function_eV": [4.3, 3.51], "mean_tensile_surface_stress_averaged_over_directions_N_per_m": 2.2, "outer_atoms_move_out_from_slab_middle_A": [{"Fe": 0.23, "Ni": -0.1}, {"Al": -0.1}], "moment_within_spheres_of_topmost_atoms_μB": [{"Fe": 3.34}, {"Fe": 1.56}], "their_moment_within_spheres_in_the_crystal_μB": [{"Fe": 1.75}, {"Fe": 1.75}]}, "ground_state": {"method": "r²SCAN", "program": "dft", "energy_above_hull_meV_per_atom": 14, "magnetic_order": "antiferromagnetic"}, "notes_on_the_results": {"notes": ["The cut breaks 24.3 Fe–Al (2.49 Å), 24.3 Ni–Al (2.49 Å), 12.1 Al–Al (2.89 Å), 6.1 Fe–Fe (2.89 Å) and 6.1 Ni–Ni (2.89 Å) bonds per nm², for the two new faces together.", "Another cut of this face gives 2.51 J/m²."]}, "run_times": {"this_property": ["The learned potential PET-OMat, first guess at the structure, which DFT may not use (8 atoms): 7 s on 4 vCPUs (Intel Xeon).", "The learned potential PET-OMat, screening and relaxations of candidate slabs, 4 runs (at most 96 atoms): from 16 s (1 face) to 98 s (13 faces) on 16 vCPUs (AMD EPYC), summing to 3.0 min.", "r²SCAN relaxation in a fixed cell, 5 runs (spin-polarised, cell with vacuum): from 46 s (32 atoms, 49 k-points, 5 steps) to 2.6 min (24 atoms, 64 k-points, 9 steps) on 16 vCPUs, summing to 6.9 min.", "r²SCAN single point, 8 runs (spin-polarised): from 19 s (8 atoms, 2,300 k-points) to 2.9 min (32 atoms, 100 k-points, cell with vacuum) on 16 vCPUs, summing to 12 min.", "Together these used 5.7 vCPU-hours.", "These runs were for 5 cuts of its faces together."]}}